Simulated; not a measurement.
{"film": "amorphous InGaZnO₄ (cooled at 270 K/ps)", "defect": "one added H", "method": "Plane-wave PAW DFT in VASP 6.6.1, with the potentials In_d, Ga_d_GW, Zn, O and H, at 450 eV, in a periodic amorphous cell of about 72 metal atoms, made self-consistent at the one k-point (¼, ¼, ¼). Each run begins with a rough one in PBEsol, which in a charged cell gives a BRMIX warning, as it starts from neutral atoms. Every run is a single point at a structure that r²SCAN relaxed in our DFT code, in a cell that a learned potential had quenched. A defect's structure is a minimum from a search about one site. It needn't be the lowest there, nor its charge the stable one. The cell has one defect for about 100 O, and a uniform background cancels any charge. Its O are matched to the perfect film's by the least movement, which also names any vacant site, and a distance from the defect is from the nearest of that site and its H. r²SCAN and LAK are meta-GGAs, and HSE06 is a screened hybrid. A shift is a core electron's binding energy, as XPS sees it, less its element's mean in the perfect cell. An initial-state shift has no hole, and is that of the depth of r²SCAN's 1s level, for the metals too. A shift with the hole comes from the cost in total energy of taking an electron from one atom's O 1s, In 3d, Ga 2p or Zn 2p shell and out of the cell, while the valence electrons relax, without spin, and the atoms and the other core electrons are held. That cost less the 1s level's depth is set against its mean over eight O, or two atoms of that metal, drawn at random from the perfect cell, and the difference is added to the initial-state shift. A defect's cell is aligned with the perfect one on the levels of the half of the atoms that lie furthest from the defect. The atoms described are any hydroxyl's O, the nearest metal to any H on metal and, where electrons are trapped, the nearby metal or pair of metals whose spheres gain most s electrons in r²SCAN. Beside an H, those must also match the metals that hold the electrons in our DFT code. If that leaves no O or no metal, the most changed one is added, which is that within 4 Å whose 1s level the defect moves most, up or down. In, Ga and Zn count as bonded to O within 2.65, 2.35 and 2.5 Å, and to H within 2.45, 2.2 and 2.25, and H to O within 1.3.", "film's_making": "The film is modelled by 8 cubic, periodic and stoichiometric cells of 168 atoms, with no surface and no hydrogen of their own. A learned potential cooled each from a melt, at 270 K/ps from 1,900 to 700 K, at no pressure. r²SCAN relaxed the cells to zero pressure, though a cube keeps a shear stress of about 1 GPa, and aged them: it put a vacancy (neutral, and +2) or a proton at each O, or a hydride beside each metal atom, relaxed, undid that and relaxed again, and kept any form that was over 0.04 eV lower with no O–O or metal–metal bond. A wider search can still find lower ones. A sputtered or ALD film isn't made so, and its structure may differ.", "known_errors": "An initial-state shift can have the wrong sign beside a defect: in our first 450 or so defects, r²SCAN's hole added 0.4 to 1.0 eV at a hydroxyl, and took 0.3 to 1.0 eV from a metal with trapped electrons, 0.2 ± 0.1 from a hydride's metal and 0.1 ± 0.2 from an O beside a vacancy. Beside a charged defect that was alone, with no free carriers, the shifts would be roughly 0.2 eV higher for each positive charge and lower for each negative one, which can be 100% of them, and that isn't added. The few drawn atoms leave the zero of the shifts with a hole unsure by about 0.04 eV, or 8% of a shift of 0.5 eV. In five defects' cells, a cutoff of 600 eV or four k-points moved r²SCAN's shifts by at most 0.01 eV, or 2% of their mean size. Between gases, such shifts were within about 5% of those of PySCF with all electrons, though each metal had only two or three gases. No larger cell was tried, and no second code has repeated a film.", "lab_check": "Against hydroxyls' measured O 1s shifts in eight crystalline hydroxides and oxyhydroxides, r²SCAN's were 14% (0.16 eV) off on average, mostly too small, which passes our bar of 25%. LAK's and HSE06's were 12% off. In amorphous InGaZnO₄, ZnGa₂O₄ and ZnAl₂O₄, seven separations of O 1s from a metal's line, less the same in that metal's own oxide, were 92% (0.23 eV) off in r²SCAN, which misses that bar, though the sources themselves scatter by 0.1 to 0.3 eV. The shifts of metal–metal bonds in GaSe and InSe had the right sign and were 33% too small, but are too few for a test. No shift at a vacancy or a hydride was checked.", "series": "XPS shifts: added H atoms in amorphous InGaZnO₄ (cooled at 270 K/ps)", "cell": {"name": "cell 3, site 167", "atoms_with_no_defect": "In24 Ga24 Zn24 O96", "side_Å": 13.01, "film's_density_g/cm³": 5.75}, "charge": "+1", "hydrogen_is": "a hydroxyl", "atoms_within_4_Å_of_the_defect_or_described_below,_by_their_numbers_in_this_cell,_xyz_in_Å": "H 168: 0.00 0.00 0.00; O 136: -0.26 -0.81 0.55; O 155: 0.27 1.24 -0.91; Zn 69: -1.01 -1.92 -0.93; In 5: 2.30 0.76 -0.82; Ga 41: 0.86 -1.65 1.82; O 97: 2.34 -1.28 -0.82; O 128: -1.53 -0.65 -2.24; In 7: -1.47 0.31 2.40; O 167: -0.61 2.14 1.85; In 20: -1.39 2.56 -0.15; O 139: -2.84 0.94 0.66; O 77: 2.57 1.44 1.15; In 10: -0.47 1.31 -2.86; O 157: 0.31 -0.51 3.19; Zn 65: 1.19 2.73 1.84; In 8: -3.36 0.05 -1.23; O 85: -2.40 1.90 -1.90; O 165: 2.70 -1.49 1.95; O 78: -3.06 -1.98 -0.44; O 118: -2.52 -1.39 2.50; O 156: 0.22 -3.36 1.93; O 109: -0.41 -3.75 -1.02", "atoms": [{"line": "O 1s of atom 136", "is": "a hydroxyl's O", "neighbours_(and_how_many_O_each_metal_has)": "Ga at 1.89 Å (4 O), Zn at 2.00 Å (4 O), In at 2.48 Å (6 O); H at 1.017 Å", "from_the_defect_Å": 1.02, "in_the_perfect_film": "Ga at 1.86 Å (4 O), Zn at 1.96 Å (4 O), In at 2.31 Å (6 O), In at 2.35 Å (5 O)", "moved_from_there_Å": 0.32, "initial-state_shift_in_r²SCAN_eV": 0.75, "of_which_the_change_from_the_perfect_film_eV": 0.86, "shift_with_the_hole_eV": {"r²SCAN": 1.35, "LAK": 1.46, "HSE06": 1.34}}, {"line": "In 3d of atom 5", "is": "the most changed metal within 4 Å", "neighbours": "O at 2.04, 2.08, 2.08 and 2.09 Å; nearest metal In at 3.12 Å", "from_the_defect_Å": 2.55, "in_the_perfect_film": "O at 2.00, 2.04, 2.07, 2.30 and 2.35 Å; nearest metal In at 3.30 Å", "moved_from_there_Å": 0.68, "initial-state_shift_in_r²SCAN_eV": 0.53, "of_which_the_change_from_the_perfect_film_eV": 0.51, "shift_with_the_hole_eV": {"r²SCAN": 0.48, "LAK": 0.46, "HSE06": 0.54}}], "other_atoms_within_4_Å": {"columns": "the atom (and its neighbours), its distance from the defect in Å, its initial-state shift in r²SCAN, and the change in that from the perfect film, in eV", "rows": ["O 155 (In3) 1.56 -0.08 0.52", "Zn 69 (4 O) 2.36 0.14 0.08", "Ga 41 (4 O) 2.60 0.19 0.29", "O 97 (InGaZn) 2.79 0.33 0.28", "O 128 (In2Zn2) 2.79 -0.52 -0.02", "In 7 (6 O) 2.83 -0.18 0.18", "O 167 (In2Zn2) 2.89 0.06 0.13", "In 20 (6 O) 2.91 -0.04 0.21", "O 139 (In3Ga) 3.07 0.02 0.00", "O 77 (In3Zn) 3.16 0.24 0.07", "In 10 (6 O) 3.18 0.05 0.32", "O 157 (InGa2) 3.24 -0.05 0.18", "Zn 65 (4 O) 3.50 0.06 0.05", "In 8 (6 O) 3.58 -0.12 0.03", "O 85 (In4) 3.60 -0.40 0.18", "O 165 (InGa2, was In2Ga2) 3.65 0.28 0.06", "O 78 (InGaZn2) 3.67 0.26 -0.01", "O 118 (InGaZn) 3.82 -0.79 -0.01", "O 156 (GaZn3) 3.88 -0.01 0.06", "O 109 (Zn4) 3.91 0.33 0.04"]}, "initial-state_shifts_in_r²SCAN_of_the_cell's_95_O_other_than_a_hydroxyl's": {"mean_change_from_the_perfect_film_of_the_13_within_4_Å_eV": 0.12, "greatest_eV": {"here": 1.02, "at_the_same_sites_in_the_perfect_film": 1.0}, "number_over_+0.8_eV": {"here": 5, "at_the_same_sites_in_the_perfect_film": 6}}, "rough_addition_to_the_shifts_beside_the_defect_if_it_were_alone,_with_no_background_or_free_carriers,_as_a_point_charge_in_the_film's_calculated_static_permittivity_eV": 0.21, "mean_seconds_for_one_hole_on_16_vCPUs,_with_the_last_two_starting_from_r²SCAN's_orbitals": {"the start in PBEsol": 230, "r²SCAN": 320, "LAK": 366, "HSE06": 2076}, "run_times": ["r²SCAN ground state, with core levels and field gradients, in VASP, 2 runs (168 to 169 atoms): 626 to 701 s each on 16 vCPUs (AMD EPYC, Intel Xeon).", "single points with a core hole in r²SCAN, then LAK, then HSE06, in VASP, 2 runs (169 atoms): 2,397 to 3,589 s each on 16 vCPUs (Intel Xeon).", "LAK ground state, with core levels and field gradients, in VASP (169 atoms): 516 s on 16 vCPUs (Intel Xeon).", "HSE06 ground state, with core levels and field gradients, in VASP (169 atoms): 4,120 s on 16 vCPUs (AMD EPYC)."]}